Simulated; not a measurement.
{"formula": "Ta3WTe2S6", "space_group": "Imm2", "property": "optical response and colour of a metal", "method": {"name": "r²SCAN+rVV10", "program": "dft", "known_error": "In our tests on 21 metals, its reflectance near 633 nm missed the measured one by 4 percentage points in the median, but by 19 to 28 in copper, TiN and AuAl₂, and in an earlier test by 38 in VN."}, "notes": ["The spectrum is that of independent particles, without local fields or spin–orbit coupling. The free electrons' damping isn't calculated, but taken as 0.1 eV. The transitions between bands are smeared by 0.1 eV, and their lifetimes, which would smooth peaks and dips, are left out.", "A reflectance is a flat surface's at normal incidence, and the colour is that of its mirror reflection in daylight. They and ε are means over polarisations. The film is free-standing and has that mean ε, and the sunlight is AM1.5G. The sphere is far smaller than the wavelength, and a value for a range is a mean over photon energy.", "Local fields would change ε most for light polarised perpendicular to its layers.", "The lowest plasmon is taken as the first energy at which ε₁ rises through zero with an ε₂ under 2, or under 5 if that zero is sharp. The strongest peak of energy loss can lie far higher. Over 8 eV ε₁ often grazes zero, so the plasmon can be many eV wide, and another zero could have counted. Its energy hasn't been tested against measurement."], "structure": {"cell": {"a": 3.321, "b": 26.347, "c": 5.83}, "sites": [["Ta", "2a", 0, 0, 0], ["Ta", "4d", 0, 0.2506, 0.0037], ["W", "2b", 0, 0.5, 0.0064], ["Te", "4d", 0, 0.3272, 0.6748], ["S", "4d", 0, 0.0568, 0.3413], ["S", "4d", 0, 0.1941, 0.6704], ["S", "4d", 0, 0.4418, 0.3312]], "relaxed_in": "r²SCAN+rVV10", "starting_structure": "a calculated one, made by putting other elements into a structure from the Materials Project or the Crystallography Open Database and relaxing it with the learned potential PET-OMat"}, "values": {"unscreened_plasma_energy_of_free_electrons_eV": 2.2, "least_unscreened_plasma_energy_over_polarisations_eV": 0.41, "polarisation_of_plasmon_and_onset": "along c", "lowest_plasmon_eV": 21.05, "interband_onset_eV": null, "reflectance_percent": {"450 nm": 33, "550 nm": 32, "633 nm": 28, "650 nm": 28}, "permittivity_at_633_nm": {"ε1": 9.5, "ε2": 3.5}, "interband_ε2": {"0.5 eV": 13, "0.75 eV": 8.6, "1 eV": 9.1, "1.25 eV": 7.5, "1.5 eV": 3.2, "2 eV": 3.5, "3 eV": 8.5, "5 eV": 11}, "colour_CIELAB": {"L*": 63, "a*": -2, "b*": -3, "C*": 3}, "sunlight_absorbed_by_an_opaque_piece_percent": 68, "daylight_through_a_10_nm_film_percent": 52, "width_of_hyperbolic_range_eV": 0.37, "absorption_of_a_small_sphere_in_water_um2_per_um3": {"400 to 700 nm": 6.3, "700 to 1350 nm": 6.1}, "mean_interband_ε2_from_800_to_2500_nm": 7.8}, "ground_state": {"method": "r²SCAN+rVV10", "program": "dft", "energy_above_hull_meV_per_atom": 74, "magnetic_order": "none"}, "notes_on_the_results": {"notes": ["The free electrons' plasma energy is 2.20 eV (2.5 along a, 0.4 along b and 2.8 along c). The plasmon is given for light polarised along c, where the crystal conducts best. That polarisation's ε₁ first rises through zero at 0.96 eV, but with an ε₂ of 3.9 that is too damped to count as a plasmon. With such a loss a zero counts only if its width is under a fifth of its energy, and this one's width is 0.27 eV, which depends on the assumed damping. The lowest zero that is sharp, or has little loss, is the plasmon at 21.05 eV.", "Up to 8 eV, the mean ε₂ of the transitions between bands has a local peak of 11 at 5.1 eV. For light polarised along c, the ε₂ of the transitions between bands is already over 1 at 0.3 eV, the lowest energy that is looked at, so no onset is given. A clear window, in which it stays under 1 just above the plasmon, is looked for only where the plasmon lies under 5 eV.", "At 633 nm, depending on the polarisation, it reflects 30% along a, 23% along b and 32% along c, a contrast of 8 points by the unrounded values.", "Between 0.5 and 5 eV, a small sphere of it in water absorbs with its most prominent peak at 0.89 eV, where its cross-section for each volume is 9.0 μm² per μm³ and ε is −2.3 + 4.6i for the polarisation that absorbs most. By 5 eV that cross-section has risen further, to 32. The sphere's plasmon needs ε₁ near −3.5 and a small ε₂.", "From 0.3 eV, the lowest energy that is looked at, to 0.67 eV the crystal is hyperbolic: ε₁ is negative for one polarisation and positive for another, and in both larger in size than ε₂. The loss matters least at 0.32 eV, where ε is −29 + 39i along a, 13 + 4.4i along b and −63 + 37i along c. Its upper end is set by the negative ε₁, and just beyond it ε is −9.9 + 10i along c."]}, "run_times": {"this_property": ["r²SCAN+rVV10 single point with independent-particle optics (12 atoms, 240 k-points, 120-point k-mesh for the optics, 155 bands, k·p interpolation between the k-points): 54 s on 16 vCPUs (AMD EPYC)."]}}